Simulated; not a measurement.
{"formula": "HfCuGa", "space_group": "P6_3/mmc", "property": "surface energy and work function", "of": {"face": "(0 0 0 1)", "terminations": ["Hf, with CuGa at 1.57 Å beneath it as cut", "CuGa, with Hf at 1.57 Å beneath it as cut"]}, "method": {"name": "r²SCAN on a slab", "program": "dft", "known_error": "In our r²SCAN tests, work functions were 0.2 eV too low on average and up to 0.7 (37 faces of 16 crystals), and five elements' mean surface energies within 21% of measurement; compounds' are untested."}, "notes": ["The surface stress is rough: in our test on one face of a metal, it went from 0.8 to 1.9 N/m with the mesh and the thickness.", "The cut breaks 19.7 Hf–Cu (2.89 Å), 19.7 Hf–Ga (2.89 Å), 13.1 Cu–Ga (3.15 Å) and 6.6 Hf–Hf (3.15 Å) bonds per nm², for the two new faces together.", "The slab's two sides differ, so its energy and stress are their means, and any pair of numbers is in the order of the terminations.", "The slab is bare and stoichiometric. A learned potential (PET-OMat) chose its cut and starting positions, from which r²SCAN relaxed it, with its middle held. A reconstruction may have been missed, and no other thickness was tried.", "The values leave out spin–orbit coupling.", "The remaining notes are on the crystal's structure and ground state.", "A real form can lie above another if it is made at high pressure or temperature. DFT can also misrank two forms, as r²SCAN puts rutile above anatase, and hcp Co above bcc."], "caution": "The crystal's structure or ground state is in some doubt; see the notes after the results.", "values": {"mean_surface_energy_J_per_m2": 1.93, "work_function_eV": [2.99, 4.74], "mean_tensile_surface_stress_averaged_over_directions_N_per_m": 0.5, "outer_atoms_move_out_from_slab_middle_A": [{"Hf": -0.14}, {"Cu": -0.32, "Ga": -0.09}]}, "structure": {"cell": {"a": 4.194, "c": 6.29}, "sites": [["Hf", "2a", 0, 0, 0], ["Cu", "2c", "1/3", "2/3", 0.25], ["Ga", "2d", "1/3", "2/3", 0.75]], "relaxed_in": "r²SCAN", "starting_structure": "a calculated one from the Materials Project", "slab": {"atoms": 12, "thickness_A": 12.6, "surface_cell": {"a": 4.19, "b": 4.19, "gamma": 120.0}}}, "ground_state": {"method": "r²SCAN", "program": "dft", "energy_above_hull_meV_per_atom": 44, "magnetic_order": "none"}, "notes_on_the_results": {"notes": ["Another cut of this face gives 1.99 J/m².", "The remaining notes are on the crystal's structure and ground state.", "The crystal lies 44 meV per atom above another structure of this formula, one from Alexandria in space group P6_3mc."]}, "run_times": {"this_property": ["The learned potential PET-OMat, first guess at the structure, which DFT may not use (6 atoms): 6 s on 4 vCPUs (Intel Xeon).", "The learned potential PET-OMat, screening and relaxations of candidate slabs, 3 runs (at most 112 atoms): from 27 s (1 face) to 4.5 min (13 faces) on 16 vCPUs (AMD EPYC), summing to 6.0 min.", "r²SCAN relaxation in a fixed cell, 2 runs (cell with vacuum): 39 s (12 atoms, 81 k-points, 5 steps) and 1.9 min (30 atoms, 36 k-points, 6 steps) on 4 vCPUs (Intel Xeon 6975P-C).", "r²SCAN single point (30 atoms, 78 k-points, cell with vacuum): 63 s on 16 vCPUs (Intel Xeon).", "r²SCAN single point, 3 runs: from 9 s (6 atoms, 1,859 k-points) to 46 s (6 atoms, 2,184 k-points) on 4 vCPUs, summing to 85 s.", "r²SCAN relaxation in a fixed cell, 2 runs (24 atoms, cell with vacuum): 37 s (54 k-points, 4 steps) and 43 s (45 k-points, 5 steps) on 16 vCPUs (AMD EPYC).", "r²SCAN single point, 3 runs: from 34 s (12 atoms, 1,144 k-points) to 39 s (24 atoms, 117 k-points, cell with vacuum) on 16 vCPUs (AMD EPYC), summing to 1.8 min.", "r²SCAN single point (6 atoms, 2,106 k-points): 44 s on 4 vCPUs (AMD EPYC).", "Together these used 3.0 vCPU-hours.", "These runs were for 4 cuts of its faces together."]}}